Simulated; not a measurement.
{"formula": "MnCr2Ti3(PO4)6", "space_group": "P1", "property": "orbital make-up of the electronic states", "method": {"name": "r²SCAN+U (U = 1.7 eV on Mn, 1 eV on Cr and 1.4 eV on Ti), with Löwdin's projections of the states", "program": "our DFT code", "known_error": "In our tests on eleven compounds of Cr to Ni, VASP's U, which acts on other orbitals than our DFT code's, gave the d states 1 to 9 points more of the valence edge, in one made the lowest empty state another band's, and moved the d states' centre up by up to 0.4 eV and the anion's p down by up to 0.6 in the five where those were compared, while another choice of orbitals often changes a share by 10 to 60% of itself."}, "notes": ["Our DFT code projects the states on free atoms' orbitals, made orthogonal by Löwdin's method, and our own script averages over energy, so counts and shares are approximate.", "A shell's centre is the mean energy of the middle 80% of its filled states, over all its element's atoms, and its marks are the means around their 10% and 90% points. Its count includes its share of the bonds, so a formally empty shell has one too.", "What a shell has below the lowest energy that is counted, as in the 2s bands of N, O and F, is left out, so its count can be short.", "Energies are from the valence-band top, and states are counted down to −12 eV. A shell may have gaps between its marks, so its centre is a mean and needn't be a level. Weight in a distant band can pull a mark far out, and the centre too.", "The U lowers the filled states of the shell that it acts on and raises the empty ones, so these figures depend on its size.", "The shares of the highest filled and the lowest empty state are means over any states that are degenerate with them. Those within 0.3 eV can differ, since a flatter band nearby can outweigh that state.", "The rest of the states lies in shells that aren't named, such as most elements' outer s, or in no orbital, as between the atoms. Most metals' empty p shells aren't projected on, so their neighbours' counts and shares take in part of that weight.", "The remaining notes are on the crystal's structure and ground state.", "In our tests on oxides, the gap in r²SCAN with a U missed measured ones by 0.5 eV on average, and was about as often too wide as too narrow.", "r²SCAN+U can choose the wrong magnetic order, or give one to a crystal that really has none.", "With a U, an order of the d orbitals can distort a crystal far more than it really does."], "caution": "The crystal's structure or ground state is in some doubt; see the notes after the results.", "structure": {"cell": {"a": 8.457, "b": 8.459, "c": 8.614, "alpha": 91.71, "beta": 118.28, "gamma": 119.05}, "sites": [["Mn", "1a", 0, 0, 0], ["Cr", "1a", 0.2861, 0.3583, 0.6444], ["Cr", "1a", 0.2864, 0.8595, 0.1416], ["Ti", "1a", 0.5815, 0.7167, 0.2905], ["Ti", "1a", 0.5877, 0.2137, 0.7946], ["Ti", "1a", 0.9974, 0.5047, 0.4976], ["P", "1a", 0.0882, 0.4153, 0.1839], ["P", "1a", 0.0877, 0.9046, 0.404], ["P", "1a", 0.4965, 0.807, 0.8962], ["P", "1a", 0.5065, 0.3104, 0.1089], ["P", "1a", 0.7719, 0.5991, 0.677], ["P", "1a", 0.8084, 0.1095, 0.6049], ["O", "1a", 0.1021, 0.7544, 0.4939], ["O", "1a", 0.1192, 0.2598, 0.1625], ["O", "1a", 0.1199, 0.4581, 0.3751], ["O", "1a", 0.1233, 0.8949, 0.2483], ["O", "1a", 0.2615, 0.1037, 0.5615], ["O", "1a", 0.2618, 0.6099, 0.1905], ["O", "1a", 0.3004, 0.6118, 0.7335], ["O", "1a", 0.3478, 0.1213, 0.1111], ["O", "1a", 0.4671, 0.8107, 0.061], ["O", "1a", 0.4732, 0.2871, 0.9157], ["O", "1a", 0.4846, 0.4755, 0.148], ["O", "1a", 0.4941, 0.9767, 0.8334], ["O", "1a", 0.5943, 0.4419, 0.7009], ["O", "1a", 0.6241, 0.9436, 0.4158], ["O", "1a", 0.6538, 0.6587, 0.5159], ["O", "1a", 0.6887, 0.1725, 0.6543], ["O", "1a", 0.6985, 0.8201, 0.9504], ["O", "1a", 0.7381, 0.3733, 0.2589], ["O", "1a", 0.858, 0.5076, 0.6114], ["O", "1a", 0.8617, 0.8629, 0.3336], ["O", "1a", 0.865, 0.3657, 0.0187], ["O", "1a", 0.9399, 0.0612, 0.756], ["O", "1a", 0.9621, 0.7583, 0.8599], ["O", "1a", 0.9678, 0.2687, 0.5645]], "relaxed_in": "r²SCAN+U (U = 1.7 eV on Mn, 1 eV on Cr and 1.4 eV on Ti)", "starting_structure": "a calculated one from the Materials Project"}, "values": {"filled_shells": {"Mn 3d": {"electrons_per_atom": 5.2, "centre_eV": -2.37, "lower_mark_eV": -5.8, "upper_mark_eV": -0.6}, "Cr 3d": {"electrons_per_atom": 4.3, "centre_eV": -2.03, "lower_mark_eV": -5.9, "upper_mark_eV": -0.4}, "Ti 3d": {"electrons_per_atom": 1.9, "centre_eV": -6.44, "lower_mark_eV": -9.7, "upper_mark_eV": -3.6}, "P 3p": {"electrons_per_atom": 1.0, "centre_eV": -7.66, "lower_mark_eV": -8.9, "upper_mark_eV": -4.7}, "O 2p": {"electrons_per_atom": 5.0, "centre_eV": -5.45, "lower_mark_eV": -9.0, "upper_mark_eV": -3.0}}, "shares_within_0.3_eV_of_the_valence_band_top_percent": {"Cr 3d": 74, "O 2p": 13, "Ti 3d": 4, "P 3p": 1, "Mn 3d": 1, "the rest": 7}, "shares_within_0.3_eV_of_the_conduction_band_bottom_percent": {"Ti 3d": 81, "O 2p": 12, "P 3p": 2, "Cr 3d": 1, "the rest": 4}, "shares_of_the_highest_filled_state_percent": {"Cr 3d": 75, "O 2p": 15, "Ti 3d": 1, "Mn 3d": 1, "P 3p": 1, "the rest": 7}, "shares_of_the_lowest_empty_state_percent": {"Ti 3d": 84, "O 2p": 8, "P 3p": 1, "the rest": 5}}, "ground_state": {"method": "r²SCAN+U", "program": "our DFT code", "energy_above_hull_meV_per_atom": 54, "magnetic_order": "antiferromagnetic", "kind_of_order_is_decided_in_this_method": false}, "notes_on_the_results": {"notes": ["The remaining notes are on the crystal's structure and ground state.", "The crystal's relaxation began in space group R3 with 36 atoms in the primitive cell, and didn't keep that symmetry.", "The magnetic order is undecided, since the lowest states are too close to rank with confidence.", "The electrons with a U may settle in several states, and this is the lowest that a search found in this cell."]}, "run_times": {"this_property": ["Our DFT code, r²SCAN+U single point with density of states (72 atoms, 48 k-points, 245-point k-mesh for the density of states, spin-polarised): 26 min on 16 vCPUs (AMD EPYC)."]}}